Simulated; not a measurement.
{"formula": "CaRhZn11", "space_group": "C2/m", "property": "optical response and colour of a metal", "method": {"name": "r²SCAN", "program": "dft", "known_error": "In our tests on 21 metals, its reflectance near 633 nm missed the measured one by 4 percentage points in the median, but by 19 to 28 in copper, TiN and AuAl₂, and in an earlier test by 38 in VN."}, "notes": ["The spectrum is that of independent particles, without local fields or spin–orbit coupling. The free electrons' damping isn't calculated, but taken as 0.1 eV. The transitions between bands are smeared by 0.1 eV, and their lifetimes, which would smooth peaks and dips, are left out.", "A reflectance is a flat surface's at normal incidence, and the colour is that of its mirror reflection in daylight. They and ε are means over polarisations. The film is free-standing and has that mean ε, and the sunlight is AM1.5G. The sphere is far smaller than the wavelength, and a value for a range is a mean over photon energy.", "The lowest plasmon is taken as the first energy at which ε₁ rises through zero with an ε₂ under 2, or under 5 if that zero is sharp. The strongest peak of energy loss can lie far higher. Over 8 eV ε₁ often grazes zero, so the plasmon can be many eV wide, and another zero could have counted. Its energy hasn't been tested against measurement."], "structure": {"cell": {"a": 5.085, "b": 12.65, "c": 6.673, "beta": 111.41}, "sites": [["Ca", "2a", 0, 0, 0], ["Rh", "2c", 0, 0, 0.5], ["Zn", "2d", 0, 0.5, 0.5], ["Zn", "4e", 0.25, 0.25, 0], ["Zn", "8j", 0.113, 0.3886, 0.2209], ["Zn", "8j", 0.1588, 0.1746, 0.3574]], "relaxed_in": "r²SCAN", "starting_structure": "a calculated one from the Alexandria database"}, "values": {"unscreened_plasma_energy_of_free_electrons_eV": 5.0, "least_unscreened_plasma_energy_over_polarisations_eV": 4.2, "polarisation_of_plasmon_and_onset": "in the direction in which the crystal conducts best", "lowest_plasmon_eV": 12.38, "interband_onset_eV": null, "reflectance_percent": {"450 nm": 61, "550 nm": 65, "633 nm": 69, "650 nm": 70}, "permittivity_at_633_nm": {"ε1": -13, "ε2": 19}, "interband_ε2": {"0.5 eV": 138, "0.75 eV": 77, "1 eV": 54, "1.25 eV": 38, "1.5 eV": 29, "2 eV": 18, "3 eV": 13, "5 eV": 5.3}, "plasmonic_quality_−ε1/ε2_at_633_nm": 0.72, "colour_CIELAB": {"L*": 85, "a*": 1, "b*": 4, "C*": 4}, "sunlight_absorbed_by_an_opaque_piece_percent": 28, "daylight_through_a_10_nm_film_percent": 23, "width_of_hyperbolic_range_eV": 0.0, "absorption_of_a_small_sphere_in_water_um2_per_um3": {"400 to 700 nm": 15, "700 to 1350 nm": 3.0}, "mean_interband_ε2_from_800_to_2500_nm": 60}, "ground_state": {"method": "r²SCAN", "program": "dft", "energy_above_hull_meV_per_atom": 35, "magnetic_order": "none"}, "notes_on_the_results": {"notes": ["The free electrons' plasma energy is 5.00 eV (5.6 along a, 5.1 perpendicular to the ab plane and 4.2 along b). The plasmon is given for light polarised in the direction in which the crystal conducts best. With the transitions between bands, the lowest plasmon lies at 12.38 eV, where that polarisation's ε₁ rises through zero and ε₂, with the free electrons' part, is 0.91.", "For light polarised in the direction in which the crystal conducts best, the ε₂ of the transitions between bands is already over 1 at 0.3 eV, the lowest energy that is looked at, so no onset is given. A clear window, in which it stays under 1 just above the plasmon, is looked for only where the plasmon lies under 5 eV.", "At 633 nm, depending on the polarisation, the reflectance runs from 65 to 74%, a contrast of 9 points.", "The absorption of a small sphere of it in water has no strong, clear peak between 0.5 and 5 eV, but rises to 95 μm² per μm³ by 5 eV. The sphere's plasmon needs ε₁ near −3.5 and a small ε₂."]}, "run_times": {"this_property": ["r²SCAN single point with independent-particle optics (13 atoms, 375 k-points, 153 bands, k·p interpolation between the k-points): 56 s on 16 vCPUs (AMD EPYC)."]}}